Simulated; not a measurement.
{"material": "TaB₂ on CdSe(0001)", "family": "semiconductors under one contact", "design": {"semiconductor": "CdSe", "face": "(0001)", "contact": "TaB2"}, "name": "TaB₂ on CdSe(0001)", "semiconductor": "CdSe", "semiconductor_face": "(0001)", "contact": "TaB2", "contact_structure": "AlB₂ type", "contact_space_group": "P6/mmm", "spin": "none, so any magnetic order is left out", "terminating_element": null, "segregated_element": null, "method": "Periodic cells of alternating semiconductor and contact, each with two interfaces and its own orientation of the contact, which takes the strain. The learned potential PET-MAD chose each cell's endings and arrangement. Our DFT code then relaxed all but the semiconductor's middle in r²SCAN (PAW, 480 eV). A barrier joins r²SCAN's Fermi level to the bulk's HSE06 band edges through the electrostatic potential in that middle, with spin–orbit coupling in the valence edge. It is the named face's, and the interface energy is the mean of that face's and the opposite one's. The interface energy is against the bulk semiconductor and the strained contact, whose strain energy is the learned potential's, at the chemical potentials given, which are in the middle of any range that is left free, and against the pure element for any added atoms. That with no reservoir has each cell at the potentials that favour it least, of those that the two crystals allow. A relaxation has settled once its forces are under 0.12 eV/Å and the next step promises under 0.03 eV, or once they are under 0.35 eV/Å and two steps have gained under 0.03 eV.", "check_against_measurements": {"summary": "The calculated electron barriers were compared with 84 published values, for cleanly laid metals and a few silicides on 16 semiconductors, and their difference between two semiconductors under one contact was 0.42 eV off (root mean square), or 0.38 eV without two partly finished cases. Diamond, SiC, GaN and ZnO were then set aside, as their barriers had been 0.6 to 1.2 eV off in separate checks of changing the contact, and on the other eleven it was 0.30 eV off, against 0.58 eV for predicting none, with barriers that were 0.16 eV too low on average, and nearly 0.4 eV on ZnS, ZnTe and CdTe. The difference between two contacts on one III–V crystal was worse than predicting none, and so was that between two nitrides or other such compounds on Si or Ge. On Ge, counting a later comparison, six of the seven contacts that were calculated under 0.35 eV measure 0.49 to 0.60. The ordered alloys, InAs, GaSb, AlSb, AlP, BP, BAs, BeTe, CdSe, the polar faces of CdS, compound contacts on any of these but Si and Ge, hole barriers, interface energies and the effect of changing the face are unchecked.", "properties": {"electron barrier": {"bar": "missed, with an error in a change of 0.42 eV, against a bar of 0.40 and 1.50 for predicting no change, once two partly finished cases are counted", "least_change_taken_as_resolved": "0.45 eV"}}, "failed": {"a barrier's change between two contacts on one III–V crystal": "an error in a change of 0.22 eV, against a bar of 0.40 and 0.17 for predicting no change", "a barrier's change between two nitrides or other such compounds on Si or Ge": "an error in a change of 0.36 eV, against a bar of 0.40 and 0.26 for predicting no change"}}, "notes": ["on this polar face the barrier is rough, as the potential's slope in the semiconductor's middle is followed in a straight line to the face", "every interface is clean and at 0 K; the search lets the outer 3 to 4 Å of each crystal mix, which for a reactive metal can take up most or all of the contact, as that may be only 11 Å thick", "the search is short and can miss the lowest arrangement, and the barriers have no image lowering or band bending", "the k-mesh is shifted to leave out the zone's centre, so states at a band's very edge aren't sampled; a negative barrier means that the Fermi level lies in the band, and its size is rough", "VASP supplied the band edges' small steps from the k-mesh to the true extrema, and the spin–orbit shift", "the search could add or remove outer atoms, so the element that meets the contact needn't be the one that usually ends this face"], "caution": "Some of these results are doubtful; see the notes after them.", "electron_barrier_eV": -0.45, "hole_barrier_eV": 1.86, "hse06_band_gap_eV": 1.41, "interface_energy_J_per_m2": 0.97, "interface_energy_with_no_reservoir_J_per_m2": 2.0, "values_are": "means over the cells", "cells_without_a_result": 0, "barrier_standard_error_eV": 0.14, "barrier_standard_error_is": "from these cells' scatter", "chemical_potentials_against_the_elements_eV": {"Cd": -0.76, "Se": -0.76, "Ta": -1.02, "B": -0.51}, "cells": [{"contact_face": "(10-11)", "contact_strains_percent": [2.2, -2.6], "area_angstrom2": 65.4, "formula": "B59Cd27Se32Ta31", "electron_barrier_eV": -0.59, "hole_barrier_eV": 2.0, "interface_energy_J_per_m2": 1.25, "rough_electron_barrier_at_the_opposite_face_eV": 0.2, "k_mesh": [4, 4, 1], "largest_force_eV_per_angstrom": 0.064, "relaxation_settled": true, "thickest_mixed_layer_angstrom": 0.0, "contact_atoms": 90, "contact_atoms_over_3.6_angstrom_from_the_semiconductors": 61, "structure_from_the_learned_potential": {"lattice_angstrom": [[8.692, 0.0, 0.0], [-4.346, 7.528, 0.0], [-3.786, -0.949, 38.619]], "species": ["B", "B", "B", "B", "B", "Ta", "Ta", "Ta", "Ta", "Ta", "B", "B", "B", "B", "B", "B", "B", "B", "B", "B", "Ta", "Ta", "Ta", "Ta", "Ta", "B", "B", "B", "B", "Ta", "Se", "Se", "Se", "Se", "Cd", "Cd", "Cd", "Se", "Se", "Se", "Se", "Cd", "Cd", "Cd", "Cd", "Se", "Se", "Se", "Se", "Cd", "Cd", "Cd", "Cd", "Se", "Se", "Se", "Se", "Cd", "Cd", "Cd", "Cd", "Se", "Se", "Se", "Se", "Cd", "Cd", "Cd", "Cd", "Se", "Se", "Se", "Se", "Cd", "Cd", "Cd", "Cd", "Se", "Se", "Se", "Se", "Cd", "Cd", "Cd", "Cd", "Se", "Se", "Se", "Se", "B", "B", "B", "B", "B", "Ta", "Ta", "Ta", "Ta", "Ta", "B", "B", "B", "B", "B", "B", "B", "B", "B", "B", "Ta", "Ta", "Ta", "Ta", "Ta", "B", "B", "B", "B", "B", "B", "B", "B", "B", "B", "Ta", "Ta", "Ta", "Ta", "Ta", "B", "B", "B", "B", "B", "B", "B", "B", "B", "B", "Ta", "Ta", "Ta", "Ta", "Ta", "B", "B", "B", "B", "B"], "cartesian_positions_angstrom": [[1.51, 1.948, -16.85], [4.125, 3.453, -16.844], [-1.955, 4.954, -16.848], [7.583, 0.437, -16.831], [0.636, 6.469, -16.794], [-3.194, 7.086, -16.512], [0.295, 4.072, -16.494], [6.372, 2.562, -16.486], [3.742, 1.088, -16.49], [2.9, 5.574, -16.432], [-0.082, 1.696, -16.169], [5.141, 4.699, -16.162], [-0.966, 6.225, -16.141], [2.534, 3.2, -16.136], [5.992, 0.182, -16.104], [4.599, 5.69, -14.8], [1.969, 4.188, -14.717], [-0.659, 2.661, -14.699], [-1.552, 7.212, -14.668], [5.41, 1.199, -14.664], [7.676, 0.319, -14.48], [-1.868, 4.823, -14.478], [4.178, 3.332, -14.451], [1.567, 1.807, -14.447], [0.655, 6.302, -14.337], [0.385, 3.9, -14.196], [-3.161, 6.913, -14.112], [6.454, 2.429, -14.062], [3.82, 0.927, -14.06], [1.742, 4.21, -12.38], [2.237, 6.846, -12.262], [-0.754, 5.387, -12.081], [4.201, 3.804, -11.891], [1.101, 1.849, -11.827], [7.041, 2.646, -11.777], [-3.65, 6.442, -11.795], [3.944, 0.756, -11.729], [1.899, 4.025, -9.451], [6.565, 3.462, -9.258], [4.444, 7.264, -9.267], [4.208, 0.218, -9.178], [2.077, 6.427, -8.391], [4.077, 2.789, -8.41], [-2.052, 6.028, -8.393], [0.126, 2.313, -8.393], [2.173, 6.273, -5.757], [4.346, 2.509, -5.757], [-2.173, 6.273, -5.757], [0.0, 2.509, -5.757], [0.0, 0.0, -4.877], [6.519, 3.764, -4.877], [0.0, 7.528, -4.877], [2.173, 3.764, -4.877], [0.0, 0.0, -2.212], [6.519, 3.764, -2.212], [0.0, 7.528, -2.212], [2.173, 3.764, -2.212], [2.173, 6.273, -1.332], [4.346, 2.509, -1.332], [-2.173, 6.273, -1.332], [0.0, 2.509, -1.332], [2.173, 6.273, 1.332], [4.346, 2.509, 1.332], [-2.173, 6.273, 1.332], [0.0, 2.509, 1.332], [0.0, 0.0, 2.212], [6.519, 3.764, 2.212], [0.0, 7.528, 2.212], [2.173, 3.764, 2.212], [0.0, 0.0, 4.877], [6.519, 3.764, 4.877], [0.0, 7.528, 4.877], [2.173, 3.764, 4.877], [2.173, 6.273, 5.757], [4.346, 2.509, 5.757], [-2.173, 6.273, 5.757], [0.0, 2.509, 5.757], [2.174, 6.436, 8.446], [4.286, 2.601, 8.442], [-2.124, 6.063, 8.443], [-0.001, 2.462, 8.534], [2.1, 3.902, 9.066], [4.241, 0.074, 9.067], [4.49, 7.453, 9.244], [6.498, 3.603, 9.563], [6.295, 1.83, 11.725], [-3.568, 6.148, 11.788], [2.373, 4.504, 11.807], [3.502, 0.16, 11.817], [5.431, 2.746, 13.366], [1.912, 5.754, 13.373], [2.8, 1.268, 13.372], [-4.165, 7.272, 13.379], [-0.62, 4.159, 13.512], [-1.859, 6.299, 13.814], [4.195, 4.794, 13.819], [5.106, 0.3, 13.841], [-0.964, 1.841, 13.898], [1.561, 3.29, 13.91], [1.237, 0.941, 13.999], [2.974, 6.952, 14.016], [3.863, 2.432, 14.028], [-2.22, 3.945, 14.044], [0.363, 5.431, 14.05], [3.312, 3.358, 15.513], [6.798, 0.354, 15.514], [-0.161, 6.384, 15.52], [-2.78, 4.869, 15.52], [0.713, 1.842, 15.545], [-4.0, 6.997, 15.828], [2.952, 0.977, 15.834], [5.557, 2.489, 15.858], [2.081, 5.502, 15.858], [-0.532, 4.002, 15.914], [-1.759, 6.125, 16.2], [4.324, 4.617, 16.204], [5.2, 0.104, 16.208], [-0.885, 1.604, 16.228], [1.722, 3.107, 16.231], [-1.458, 2.59, 17.62], [1.154, 4.099, 17.617], [-2.327, 7.108, 17.591], [3.761, 5.605, 17.594], [4.626, 1.088, 17.594], [-0.078, 6.224, 17.955], [6.877, 0.203, 17.944], [3.401, 3.215, 17.947], [0.792, 1.708, 17.955], [-2.684, 4.72, 17.954], [-0.434, 3.83, 18.323], [2.178, 5.339, 18.299], [3.042, 0.819, 18.29], [-3.91, 6.842, 18.289], [5.649, 2.326, 18.301], [-0.994, 4.796, 19.719], [1.614, 6.301, 19.687], [2.489, 1.785, 19.689], [-0.121, 0.28, 19.688], [5.099, 3.294, 19.691], [4.741, 0.888, 20.03], [-1.344, 2.398, 20.049], [3.875, 5.411, 20.038], [1.265, 3.906, 20.036], [-2.225, 6.923, 20.041], [0.025, 6.03, 20.4], [6.987, 0.014, 20.377], [3.516, 3.02, 20.384], [0.904, 1.521, 20.388], [-2.575, 4.535, 20.41]]}, "structure_relaxed_in_r2scan": {"lattice_angstrom": [[8.692, 0.0, 0.0], [-4.346, 7.528, 0.0], [-3.822, -0.922, 38.645]], "species": ["B", "B", "B", "B", "B", "Ta", "Ta", "Ta", "Ta", "Ta", "B", "B", "B", "B", "B", "B", "B", "B", "B", "B", "Ta", "Ta", "Ta", "Ta", "Ta", "B", "B", "B", "B", "Ta", "Se", "Se", "Se", "Se", "Cd", "Cd", "Cd", "Se", "Se", "Se", "Se", "Cd", "Cd", "Cd", "Cd", "Se", "Se", "Se", "Se", "Cd", "Cd", "Cd", "Cd", "Se", "Se", "Se", "Se", "Cd", "Cd", "Cd", "Cd", "Se", "Se", "Se", "Se", "Cd", "Cd", "Cd", "Cd", "Se", "Se", "Se", "Se", "Cd", "Cd", "Cd", "Cd", "Se", "Se", "Se", "Se", "Cd", "Cd", "Cd", "Cd", "Se", "Se", "Se", "Se", "B", "B", "B", "B", "B", "Ta", "Ta", "Ta", "Ta", "Ta", "B", "B", "B", "B", "B", "B", "B", "B", "B", "B", "Ta", "Ta", "Ta", "Ta", "Ta", "B", "B", "B", "B", "B", "B", "B", "B", "B", "B", "Ta", "Ta", "Ta", "Ta", "Ta", "B", "B", "B", "B", "B", "B", "B", "B", "B", "B", "Ta", "Ta", "Ta", "Ta", "Ta", "B", "B", "B", "B", "B"], "cartesian_positions_angstrom": [[1.516, 1.939, -16.877], [4.121, 3.45, -16.873], [-1.957, 4.946, -16.88], [7.59, 0.428, -16.856], [0.642, 6.453, -16.828], [-3.192, 7.066, -16.532], [0.302, 4.068, -16.518], [6.386, 2.555, -16.531], [3.748, 1.075, -16.534], [2.906, 5.566, -16.443], [-0.072, 1.689, -16.203], [5.142, 4.676, -16.187], [-0.962, 6.206, -16.17], [2.544, 3.186, -16.145], [6.006, 0.161, -16.119], [4.577, 5.675, -14.805], [1.972, 4.193, -14.726], [-0.656, 2.645, -14.718], [-1.538, 7.203, -14.709], [5.402, 1.209, -14.699], [7.675, 0.334, -14.522], [-1.882, 4.815, -14.536], [4.18, 3.319, -14.475], [1.556, 1.816, -14.47], [0.669, 6.298, -14.383], [0.38, 3.891, -14.218], [-3.145, 6.893, -14.152], [6.451, 2.422, -14.109], [3.822, 0.921, -14.105], [1.751, 4.208, -12.406], [2.243, 6.856, -12.295], [-0.738, 5.36, -12.112], [4.213, 3.824, -11.917], [1.078, 1.857, -11.855], [6.998, 2.677, -11.781], [-3.654, 6.483, -11.795], [3.92, 0.738, -11.767], [1.92, 4.02, -9.415], [6.562, 3.491, -9.216], [4.431, 7.29, -9.228], [4.197, 0.226, -9.191], [2.057, 6.444, -8.416], [4.087, 2.79, -8.428], [-2.057, 6.048, -8.415], [0.127, 2.331, -8.409], [2.173, 6.273, -5.757], [4.346, 2.509, -5.757], [-2.173, 6.273, -5.757], [0.0, 2.509, -5.757], [0.0, 0.0, -4.877], [6.519, 3.764, -4.877], [0.0, 7.528, -4.877], [2.173, 3.764, -4.877], [0.0, 0.0, -2.212], [6.519, 3.764, -2.212], [0.0, 7.528, -2.212], [2.173, 3.764, -2.212], [2.173, 6.273, -1.332], [4.346, 2.509, -1.332], [-2.173, 6.273, -1.332], [0.0, 2.509, -1.332], [2.173, 6.273, 1.332], [4.346, 2.509, 1.332], [-2.173, 6.273, 1.332], [0.0, 2.509, 1.332], [0.0, 0.0, 2.212], [6.519, 3.764, 2.212], [0.0, 7.528, 2.212], [2.173, 3.764, 2.212], [0.0, 0.0, 4.877], [6.519, 3.764, 4.877], [0.0, 7.528, 4.877], [2.173, 3.764, 4.877], [2.173, 6.273, 5.757], [4.346, 2.509, 5.757], [-2.173, 6.273, 5.757], [0.0, 2.509, 5.757], [2.204, 6.453, 8.427], [4.424, 2.731, 8.402], [-2.035, 6.184, 8.423], [0.042, 2.479, 8.473], [2.163, 3.888, 9.034], [4.336, 0.226, 9.087], [4.51, 7.487, 9.277], [6.671, 3.809, 9.678], [6.331, 2.011, 11.607], [-3.578, 6.142, 11.768], [2.333, 4.478, 11.791], [3.56, 0.142, 11.83], [5.434, 2.706, 13.354], [1.894, 5.726, 13.382], [2.796, 1.241, 13.382], [-4.181, 7.255, 13.383], [-0.632, 4.124, 13.538], [-1.853, 6.231, 13.8], [4.21, 4.738, 13.823], [5.095, 0.214, 13.908], [-0.991, 1.778, 13.884], [1.59, 3.24, 13.906], [1.219, 0.929, 13.99], [2.948, 6.937, 13.996], [3.868, 2.4, 14.042], [-2.232, 3.905, 14.055], [0.358, 5.388, 14.074], [3.304, 3.327, 15.514], [6.792, 0.326, 15.523], [-0.165, 6.355, 15.533], [-2.788, 4.828, 15.539], [0.7, 1.817, 15.535], [-4.015, 6.976, 15.826], [2.937, 0.969, 15.844], [5.54, 2.459, 15.883], [2.078, 5.485, 15.861], [-0.541, 3.979, 15.916], [-1.772, 6.102, 16.197], [4.314, 4.588, 16.215], [5.193, 0.066, 16.238], [-0.898, 1.578, 16.23], [1.706, 3.08, 16.236], [-1.47, 2.567, 17.619], [1.143, 4.084, 17.604], [-2.339, 7.093, 17.581], [3.746, 5.587, 17.585], [4.61, 1.069, 17.588], [-0.084, 6.195, 17.979], [6.871, 0.194, 17.97], [3.383, 3.192, 17.966], [0.776, 1.687, 17.986], [-2.691, 4.695, 17.977], [-0.45, 3.817, 18.322], [2.166, 5.321, 18.291], [3.024, 0.8, 18.289], [-3.925, 6.826, 18.282], [5.638, 2.31, 18.294], [-1.016, 4.788, 19.736], [1.595, 6.3, 19.685], [2.464, 1.783, 19.683], [-0.144, 0.279, 19.683], [5.074, 3.292, 19.688], [4.71, 0.904, 20.023], [-1.372, 2.413, 20.047], [3.845, 5.416, 20.037], [1.243, 3.909, 20.025], [-2.251, 6.928, 20.036], [0.01, 6.034, 20.408], [6.966, 0.017, 20.384], [3.492, 3.02, 20.386], [0.882, 1.517, 20.392], [-2.602, 4.536, 20.414]]}}, {"contact_face": "(10-10)", "contact_strains_percent": [1.9, -5.7], "area_angstrom2": 98.1, "formula": "B100Cd41Se50Ta60", "electron_barrier_eV": -0.3, "hole_barrier_eV": 1.72, "interface_energy_J_per_m2": 0.7, "rough_electron_barrier_at_the_opposite_face_eV": 0.12, "depth_of_the_deepest_atom_whose_bonding_differs_from_the_bulks_angstrom": 3.4, "k_mesh": [4, 2, 1], "largest_force_eV_per_angstrom": 0.023, "relaxation_settled": true, "thickest_mixed_layer_angstrom": 0.0, "contact_atoms": 160, "contact_atoms_over_3.6_angstrom_from_the_semiconductors": 123, "structure_from_the_learned_potential": {"lattice_angstrom": [[-8.692, 0.0, 0.0], [2.173, -11.292, 0.0], [0.51, 2.422, 41.875]], "species": ["Ta", "Ta", "Ta", "Ta", "Ta", "Ta", "Ta", "Ta", "Ta", "Ta", "B", "B", "B", "B", "B", "B", "B", "B", "B", "B", "B", "B", "B", "B", "B", "B", "B", "B", "B", "B", "Ta", "Ta", "Ta", "Ta", "Ta", "Ta", "Ta", "Ta", "Ta", "Ta", "Se", "Se", "Se", "Se", "Se", "Se", "Se", "Cd", "Cd", "Cd", "Cd", "Cd", "Se", "Se", "Se", "Se", "Se", "Se", "Cd", "Cd", "Cd", "Cd", "Cd", "Cd", "Se", "Se", "Se", "Se", "Se", "Se", "Cd", "Cd", "Cd", "Cd", "Cd", "Cd", "Se", "Se", "Se", "Se", "Se", "Se", "Cd", "Cd", "Cd", "Cd", "Cd", "Cd", "Se", "Se", "Se", "Se", "Se", "Se", "Cd", "Cd", "Cd", "Cd", "Cd", "Cd", "Se", "Se", "Se", "Se", "Se", "Se", "Cd", "Cd", "Cd", "Cd", "Cd", "Cd", "Se", "Se", "Se", "Se", "Se", "Se", "Cd", "Cd", "Cd", "Cd", "Cd", "Cd", "Se", "Se", "Se", "Se", "Se", "Se", "Se", "Ta", "Ta", "Ta", "Ta", "Ta", "Ta", "Ta", "Ta", "Ta", "Ta", "B", "B", "B", "B", "B", "B", "B", "B", "B", "B", "B", "B", "B", "B", "B", "B", "B", "B", "B", "B", "Ta", "Ta", "Ta", "Ta", "Ta", "Ta", "Ta", "Ta", "Ta", "Ta", "B", "B", "B", "B", "B", "B", "B", "B", "B", "B", "B", "B", "B", "B", "B", "B", "B", "B", "B", "B", "Ta", "Ta", "Ta", "Ta", "Ta", "Ta", "Ta", "Ta", "Ta", "Ta", "B", "B", "B", "B", "B", "B", "B", "B", "B", "B", "B", "B", "B", "B", "B", "B", "B", "B", "B", "B", "Ta", "Ta", "Ta", "Ta", "Ta", "Ta", "Ta", "Ta", "Ta", "Ta", "B", "B", "B", "B", "B", "B", "B", "B", "B", "B", "B", "B", "B", "B", "B", "B", "B", "B", "B", "B"], "cartesian_positions_angstrom": [[-6.595, -6.907, -17.315], [-2.253, -2.393, -17.315], [-4.416, -4.639, -17.31], [-0.077, -0.116, -17.301], [-0.079, -9.168, -17.292], [-0.076, -4.638, -17.277], [-2.252, -6.902, -17.271], [-4.426, -0.137, -17.27], [-4.433, -9.156, -17.267], [-6.591, -2.379, -17.269], [-2.261, -0.134, -16.413], [-6.594, -4.643, -16.41], [-0.079, -2.386, -16.397], [-4.424, -6.906, -16.385], [-2.254, -9.168, -16.354], [-6.612, -9.151, -16.359], [-0.076, -6.892, -16.357], [-6.598, -0.121, -16.354], [-4.411, -2.396, -16.354], [-2.245, -4.654, -16.343], [-1.17, -1.258, -15.59], [-5.503, -5.774, -15.582], [0.992, -8.005, -15.477], [-1.167, -10.299, -15.456], [-3.31, -3.541, -15.451], [-7.657, -3.488, -15.458], [-5.522, -10.272, -15.444], [-3.36, -8.06, -15.431], [-5.51, -1.27, -15.43], [-1.151, -5.776, -15.423], [0.992, -10.33, -14.659], [-1.182, -8.038, -14.64], [1.062, -5.717, -14.643], [-3.306, -1.269, -14.625], [-5.458, -3.57, -14.63], [-1.119, -3.482, -14.619], [-7.723, -1.2, -14.629], [-3.347, -5.832, -14.615], [-5.567, -7.995, -14.608], [-3.338, -10.341, -14.593], [-1.173, -1.286, -12.964], [-5.489, -5.806, -12.948], [1.614, -9.036, -12.532], [0.193, -4.426, -12.495], [-4.252, -2.574, -12.504], [-2.374, -7.177, -12.478], [-6.782, -0.122, -12.451], [-1.797, -10.936, -12.084], [-2.469, -4.441, -11.911], [0.173, -7.022, -11.677], [-4.487, -8.729, -11.794], [-6.727, -2.662, -11.571], [-2.065, -11.204, -9.448], [-4.429, -7.656, -9.347], [-2.217, -3.81, -9.346], [-6.486, -3.63, -9.164], [-0.006, -0.048, -9.45], [0.047, -7.443, -9.136], [-6.548, -8.971, -8.38], [-0.006, -4.89, -8.382], [-2.182, -8.749, -8.413], [-4.349, -5.09, -8.425], [-6.525, -1.028, -8.382], [-2.094, -1.218, -8.428], [-6.519, -8.782, -5.757], [0.0, -5.018, -5.757], [-2.173, -8.782, -5.757], [-4.346, -5.018, -5.757], [-6.519, -1.255, -5.757], [-2.173, -1.255, -5.757], [-4.346, -7.528, -4.877], [-6.519, -3.764, -4.877], [0.0, -7.528, -4.877], [-2.173, -3.764, -4.877], [-4.346, 0.0, -4.877], [0.0, 0.0, -4.877], [-4.346, -7.528, -2.212], [-6.519, -3.764, -2.212], [0.0, -7.528, -2.212], [-2.173, -3.764, -2.212], [-4.346, 0.0, -2.212], [0.0, 0.0, -2.212], [-6.519, -8.782, -1.332], [0.0, -5.018, -1.332], [-2.173, -8.782, -1.332], [-4.346, -5.018, -1.332], [-6.519, -1.255, -1.332], [-2.173, -1.255, -1.332], [-6.519, -8.782, 1.332], [0.0, -5.018, 1.332], [-2.173, -8.782, 1.332], [-4.346, -5.018, 1.332], [-6.519, -1.255, 1.332], [-2.173, -1.255, 1.332], [-4.346, -7.528, 2.212], [-6.519, -3.764, 2.212], [0.0, -7.528, 2.212], [-2.173, -3.764, 2.212], [-4.346, 0.0, 2.212], [0.0, 0.0, 2.212], [-4.346, -7.528, 4.877], [-6.519, -3.764, 4.877], [0.0, -7.528, 4.877], [-2.173, -3.764, 4.877], [-4.346, 0.0, 4.877], [0.0, 0.0, 4.877], [-6.519, -8.782, 5.757], [0.0, -5.018, 5.757], [-2.173, -8.782, 5.757], [-4.346, -5.018, 5.757], [-6.519, -1.255, 5.757], [-2.173, -1.255, 5.757], [-6.591, -8.787, 8.486], [0.03, -4.974, 8.45], [-2.13, -8.792, 8.422], [-4.406, -5.143, 8.476], [-6.492, -1.204, 8.432], [-2.165, -1.32, 8.39], [-4.347, -7.681, 9.309], [-4.277, -0.002, 9.208], [-2.242, -3.874, 9.188], [-0.037, -0.03, 9.212], [-6.492, -3.73, 9.294], [-0.008, -7.46, 9.371], [-2.148, -3.117, 11.738], [-6.229, -2.853, 11.853], [-1.107, -7.029, 11.804], [-8.633, 0.034, 11.938], [-6.224, -6.543, 12.021], [-3.814, 0.041, 12.004], [-3.949, -8.813, 12.004], [-3.912, -2.178, 13.654], [-8.204, -2.136, 13.693], [-1.804, -8.989, 13.695], [-6.02, -9.012, 13.726], [-1.749, -4.576, 13.741], [-6.032, 0.098, 13.781], [-4.0, -6.798, 13.786], [-6.098, -4.535, 13.803], [-1.755, 0.044, 13.815], [0.454, -6.74, 13.826], [0.425, -4.473, 14.531], [0.436, -9.006, 14.546], [-3.919, -4.501, 14.552], [-1.733, -2.2, 14.575], [-6.074, -2.183, 14.629], [-1.778, -6.759, 14.643], [-8.235, 0.046, 14.68], [-3.918, 0.044, 14.706], [-3.915, -9.01, 14.718], [-6.088, -6.764, 14.73], [-0.654, -3.342, 15.426], [-4.991, -3.334, 15.47], [-0.674, -7.887, 15.492], [1.53, -10.119, 15.506], [-7.156, -1.078, 15.514], [-2.848, -5.638, 15.514], [-2.835, -1.107, 15.514], [-7.175, -5.614, 15.552], [-2.828, -10.13, 15.561], [-5.01, -7.883, 15.565], [-2.823, -3.355, 16.384], [-7.168, -3.35, 16.4], [-0.656, -5.616, 16.414], [-0.647, -10.119, 16.429], [-0.654, -1.091, 16.422], [-7.184, -7.882, 16.435], [-5.002, -5.597, 16.444], [-2.829, -7.874, 16.448], [-4.999, -1.096, 16.445], [-4.997, -10.131, 16.461], [-4.996, -3.351, 17.326], [-2.824, -10.131, 17.37], [-7.176, -1.102, 17.348], [-0.654, -3.355, 17.313], [-2.828, -5.608, 17.343], [-5.004, -7.868, 17.371], [1.517, -10.13, 17.351], [-2.823, -1.104, 17.344], [-7.181, -5.604, 17.355], [-0.657, -7.87, 17.345], [-6.09, -2.232, 18.246], [-3.914, -8.998, 18.274], [-8.264, 0.028, 18.258], [-1.74, -2.234, 18.236], [-3.911, -4.474, 18.244], [-6.091, -6.74, 18.257], [0.431, -8.999, 18.262], [-3.908, 0.034, 18.256], [0.428, -4.475, 18.242], [-1.738, -6.736, 18.252], [-8.262, -2.226, 19.145], [-6.088, -9.001, 19.16], [-1.738, 0.032, 19.151], [-3.913, -2.224, 19.143], [-6.086, -4.478, 19.144], [0.43, -6.737, 19.151], [-1.739, -8.992, 19.158], [-6.086, 0.031, 19.154], [-1.74, -4.478, 19.143], [-3.911, -6.734, 19.156], [-6.088, -2.226, 20.057], [-3.913, -8.998, 20.067], [-8.26, 0.032, 20.063], [-1.74, -2.228, 20.054], [-3.913, -4.48, 20.056], [-6.088, -6.738, 20.061], [0.431, -8.998, 20.064], [-3.913, 0.034, 20.06], [0.43, -4.48, 20.057], [-1.741, -6.736, 20.063], [-7.174, -1.098, 20.958], [-5.001, -7.867, 20.963], [1.518, -10.13, 20.962], [-2.826, -1.098, 20.955], [-5.0, -3.353, 20.956], [-7.175, -5.609, 20.957], [-0.656, -7.866, 20.963], [-2.827, -10.128, 20.963], [-0.654, -3.354, 20.957], [-2.826, -5.609, 20.96], [-0.653, -1.098, 21.862], [-7.173, -7.865, 21.864], [-0.656, -10.128, 21.865], [-4.997, -1.092, 21.861], [-7.174, -3.354, 21.864], [-0.656, -5.607, 21.867], [-2.828, -7.866, 21.87], [-4.997, -10.124, 21.866], [-2.822, -3.352, 21.862], [-5.0, -5.609, 21.864], [-7.171, -1.093, 22.764], [-4.997, -7.863, 22.769], [1.52, -10.128, 22.763], [-2.826, -1.096, 22.759], [-4.997, -3.352, 22.76], [-7.179, -5.614, 22.766], [-0.661, -7.868, 22.77], [-2.828, -10.127, 22.774], [-0.654, -3.353, 22.776], [-2.827, -5.613, 22.774], [-8.255, 0.032, 23.663], [-6.088, -6.738, 23.676], [0.426, -8.996, 23.658], [-3.916, 0.034, 23.677], [-6.09, -2.22, 23.659], [0.427, -4.481, 23.68], [-1.746, -6.74, 23.686], [-3.911, -8.994, 23.683], [-1.736, -2.228, 23.68], [-3.907, -4.485, 23.667]]}, "structure_relaxed_in_r2scan": {"lattice_angstrom": [[-8.692, 0.0, 0.0], [2.173, -11.292, 0.0], [0.48, 2.421, 41.952]], "species": ["Ta", "Ta", "Ta", "Ta", "Ta", "Ta", "Ta", "Ta", "Ta", "Ta", "B", "B", "B", "B", "B", "B", "B", "B", "B", "B", "B", "B", "B", "B", "B", "B", "B", "B", "B", "B", "Ta", "Ta", "Ta", "Ta", "Ta", "Ta", "Ta", "Ta", "Ta", "Ta", "Se", "Se", "Se", "Se", "Se", "Se", "Se", "Cd", "Cd", "Cd", "Cd", "Cd", "Se", "Se", "Se", "Se", "Se", "Se", "Cd", "Cd", "Cd", "Cd", "Cd", "Cd", "Se", "Se", "Se", "Se", "Se", "Se", "Cd", "Cd", "Cd", "Cd", "Cd", "Cd", "Se", "Se", "Se", "Se", "Se", "Se", "Cd", "Cd", "Cd", "Cd", "Cd", "Cd", "Se", "Se", "Se", "Se", "Se", "Se", "Cd", "Cd", "Cd", "Cd", "Cd", "Cd", "Se", "Se", "Se", "Se", "Se", "Se", "Cd", "Cd", "Cd", "Cd", "Cd", "Cd", "Se", "Se", "Se", "Se", "Se", "Se", "Cd", "Cd", "Cd", "Cd", "Cd", "Cd", "Se", "Se", "Se", "Se", "Se", "Se", "Se", "Ta", "Ta", "Ta", "Ta", "Ta", "Ta", "Ta", "Ta", "Ta", "Ta", "B", "B", "B", "B", "B", "B", "B", "B", "B", "B", "B", "B", "B", "B", "B", "B", "B", "B", "B", "B", "Ta", "Ta", "Ta", "Ta", "Ta", "Ta", "Ta", "Ta", "Ta", "Ta", "B", "B", "B", "B", "B", "B", "B", "B", "B", "B", "B", "B", "B", "B", "B", "B", "B", "B", "B", "B", "Ta", "Ta", "Ta", "Ta", "Ta", "Ta", "Ta", "Ta", "Ta", "Ta", "B", "B", "B", "B", "B", "B", "B", "B", "B", "B", "B", "B", "B", "B", "B", "B", "B", "B", "B", "B", "Ta", "Ta", "Ta", "Ta", "Ta", "Ta", "Ta", "Ta", "Ta", "Ta", "B", "B", "B", "B", "B", "B", "B", "B", "B", "B", "B", "B", "B", "B", "B", "B", "B", "B", "B", "B"], "cartesian_positions_angstrom": [[-6.608, -6.921, -17.393], [-2.263, -2.408, -17.39], [-4.415, -4.639, -17.384], [-0.081, -0.135, -17.376], [-0.083, -9.175, -17.364], [-0.076, -4.65, -17.341], [-2.259, -6.916, -17.338], [-4.428, -0.135, -17.34], [-4.439, -9.168, -17.337], [-6.593, -2.392, -17.351], [-2.271, -0.139, -16.463], [-6.604, -4.647, -16.442], [-0.074, -2.405, -16.427], [-4.42, -6.918, -16.422], [-2.254, -9.163, -16.376], [-6.622, -9.164, -16.393], [-0.083, -6.904, -16.396], [-6.595, -0.126, -16.386], [-4.418, -2.409, -16.387], [-2.243, -4.664, -16.401], [-1.171, -1.266, -15.66], [-5.508, -5.779, -15.652], [0.977, -8.006, -15.505], [-1.174, -10.31, -15.501], [-3.298, -3.557, -15.484], [-7.628, -3.468, -15.466], [-5.542, -10.28, -15.483], [-3.379, -8.08, -15.453], [-5.507, -1.286, -15.471], [-1.152, -5.783, -15.462], [0.967, -10.337, -14.683], [-1.181, -8.029, -14.664], [1.044, -5.721, -14.695], [-3.303, -1.292, -14.67], [-5.442, -3.583, -14.666], [-1.115, -3.502, -14.681], [-7.725, -1.195, -14.662], [-3.341, -5.822, -14.689], [-5.599, -7.997, -14.642], [-3.357, -10.35, -14.639], [-1.166, -1.309, -13.0], [-5.498, -5.831, -12.991], [1.52, -9.139, -12.514], [0.155, -4.428, -12.491], [-4.284, -2.555, -12.503], [-2.342, -7.107, -12.481], [-6.787, -0.102, -12.466], [-1.795, -10.865, -12.164], [-2.502, -4.421, -11.882], [0.219, -7.012, -11.726], [-4.483, -8.649, -11.904], [-6.78, -2.649, -11.576], [-2.036, -11.192, -9.475], [-4.418, -7.672, -9.366], [-2.243, -3.816, -9.295], [-6.487, -3.637, -9.162], [0.023, -0.082, -9.425], [0.073, -7.448, -9.151], [-6.536, -8.98, -8.402], [-0.007, -4.899, -8.4], [-2.162, -8.738, -8.434], [-4.379, -5.131, -8.44], [-6.464, -1.035, -8.4], [-2.098, -1.226, -8.441], [-6.519, -8.782, -5.757], [0.0, -5.018, -5.757], [-2.173, -8.782, -5.757], [-4.346, -5.018, -5.757], [-6.519, -1.255, -5.757], [-2.173, -1.255, -5.757], [-4.346, -7.528, -4.877], [-6.519, -3.764, -4.877], [0.0, -7.528, -4.877], [-2.173, -3.764, -4.877], [-4.346, 0.0, -4.877], [0.0, 0.0, -4.877], [-4.346, -7.528, -2.212], [-6.519, -3.764, -2.212], [0.0, -7.528, -2.212], [-2.173, -3.764, -2.212], [-4.346, 0.0, -2.212], [0.0, 0.0, -2.212], [-6.519, -8.782, -1.332], [0.0, -5.018, -1.332], [-2.173, -8.782, -1.332], [-4.346, -5.018, -1.332], [-6.519, -1.255, -1.332], [-2.173, -1.255, -1.332], [-6.519, -8.782, 1.332], [0.0, -5.018, 1.332], [-2.173, -8.782, 1.332], [-4.346, -5.018, 1.332], [-6.519, -1.255, 1.332], [-2.173, -1.255, 1.332], [-4.346, -7.528, 2.212], [-6.519, -3.764, 2.212], [0.0, -7.528, 2.212], [-2.173, -3.764, 2.212], [-4.346, 0.0, 2.212], [0.0, 0.0, 2.212], [-4.346, -7.528, 4.877], [-6.519, -3.764, 4.877], [0.0, -7.528, 4.877], [-2.173, -3.764, 4.877], [-4.346, 0.0, 4.877], [0.0, 0.0, 4.877], [-6.519, -8.782, 5.757], [0.0, -5.018, 5.757], [-2.173, -8.782, 5.757], [-4.346, -5.018, 5.757], [-6.519, -1.255, 5.757], [-2.173, -1.255, 5.757], [-6.507, -8.764, 8.463], [0.119, -4.984, 8.42], [-2.088, -8.758, 8.4], [-4.284, -5.114, 8.47], [-6.423, -1.209, 8.409], [-2.107, -1.278, 8.386], [-4.286, -7.628, 9.407], [-4.232, 0.039, 9.249], [-2.114, -3.831, 9.214], [0.05, -0.011, 9.229], [-6.404, -3.747, 9.285], [0.066, -7.475, 9.388], [-1.951, -3.034, 11.756], [-6.225, -2.871, 11.826], [-1.105, -6.996, 11.759], [-8.494, 0.057, 11.958], [-6.259, -6.598, 11.998], [-3.852, 0.043, 11.984], [-3.921, -8.726, 11.945], [-3.928, -2.192, 13.649], [-8.267, -2.162, 13.655], [-1.83, -9.002, 13.664], [-6.059, -8.985, 13.681], [-1.774, -4.584, 13.743], [-6.111, 0.053, 13.749], [-4.041, -6.782, 13.754], [-6.124, -4.547, 13.78], [-1.771, 0.024, 13.809], [0.418, -6.737, 13.804], [0.395, -4.49, 14.52], [0.398, -9.015, 14.515], [-3.95, -4.505, 14.51], [-1.767, -2.206, 14.582], [-6.107, -2.191, 14.606], [-1.812, -6.764, 14.619], [-8.278, 0.031, 14.671], [-3.953, 0.027, 14.678], [-3.951, -9.026, 14.679], [-6.122, -6.761, 14.73], [-0.691, -3.366, 15.405], [-5.019, -3.349, 15.444], [-0.699, -7.903, 15.455], [1.491, -10.122, 15.475], [-7.196, -1.095, 15.5], [-2.884, -5.633, 15.493], [-2.863, -1.103, 15.509], [-7.213, -5.613, 15.539], [-2.871, -10.148, 15.521], [-5.031, -7.889, 15.531], [-2.863, -3.358, 16.406], [-7.207, -3.366, 16.416], [-0.686, -5.618, 16.434], [-0.685, -10.122, 16.435], [-0.689, -1.113, 16.439], [-7.22, -7.906, 16.449], [-5.025, -5.596, 16.463], [-2.87, -7.889, 16.465], [-5.04, -1.107, 16.454], [-5.032, -10.139, 16.472], [-5.032, -3.361, 17.325], [-2.857, -10.139, 17.356], [-7.211, -1.111, 17.344], [-0.688, -3.367, 17.324], [-2.861, -5.618, 17.339], [-5.036, -7.875, 17.358], [1.48, -10.14, 17.34], [-2.857, -1.112, 17.34], [-7.213, -5.608, 17.353], [-0.69, -7.881, 17.332], [-6.125, -2.246, 18.242], [-3.949, -9.008, 18.264], [-8.299, 0.015, 18.249], [-1.778, -2.245, 18.234], [-3.942, -4.476, 18.242], [-6.124, -6.748, 18.247], [0.394, -9.008, 18.256], [-3.935, 0.033, 18.247], [0.399, -4.482, 18.237], [-1.771, -6.745, 18.243], [-8.288, -2.227, 19.161], [-6.126, -9.022, 19.162], [-1.771, 0.022, 19.156], [-3.949, -2.232, 19.161], [-6.119, -4.484, 19.164], [0.395, -6.747, 19.158], [-1.78, -9.0, 19.165], [-6.118, 0.016, 19.154], [-1.775, -4.498, 19.159], [-3.942, -6.746, 19.162], [-6.12, -2.236, 20.058], [-3.949, -9.003, 20.063], [-8.291, 0.022, 20.061], [-1.774, -2.237, 20.048], [-3.947, -4.488, 20.058], [-6.12, -6.752, 20.06], [0.397, -9.009, 20.057], [-3.949, 0.028, 20.055], [0.4, -4.496, 20.054], [-1.773, -6.747, 20.062], [-7.204, -1.112, 20.98], [-5.037, -7.88, 20.979], [1.486, -10.141, 20.98], [-2.858, -1.107, 20.973], [-5.033, -3.355, 20.976], [-7.206, -5.624, 20.974], [-0.688, -7.877, 20.981], [-2.859, -10.13, 20.981], [-0.685, -3.362, 20.972], [-2.861, -5.618, 20.984], [-0.686, -1.11, 21.863], [-7.213, -7.879, 21.875], [-0.689, -10.141, 21.874], [-5.027, -1.105, 21.869], [-7.207, -3.367, 21.873], [-0.689, -5.621, 21.874], [-2.862, -7.88, 21.886], [-5.031, -10.13, 21.883], [-2.855, -3.361, 21.867], [-5.039, -5.616, 21.873], [-7.206, -1.108, 22.787], [-5.031, -7.869, 22.787], [1.484, -10.139, 22.783], [-2.855, -1.106, 22.774], [-5.029, -3.357, 22.784], [-7.214, -5.627, 22.784], [-0.694, -7.879, 22.791], [-2.859, -10.132, 22.795], [-0.686, -3.362, 22.796], [-2.857, -5.619, 22.796], [-8.288, 0.016, 23.69], [-6.127, -6.751, 23.697], [0.392, -9.006, 23.679], [-3.946, 0.025, 23.7], [-6.122, -2.228, 23.684], [0.393, -4.49, 23.699], [-1.783, -6.751, 23.708], [-3.946, -9.005, 23.704], [-1.766, -2.239, 23.692], [-3.94, -4.495, 23.689]]}}], "notes_on_the_results": {"notes": ["in cells 1 and 2 the two interfaces together are rich in the semiconductor's anions, as the search could choose among a face's endings and add atoms; a real contact with fewer to draw on could have another barrier", "at electron barriers under 0.16 eV the Fermi level is inside r²SCAN's own conduction band, whose electrons may hold the barrier up", "the search could add or remove atoms at the chemical potentials given, as if from a reservoir, and the interface energy includes what that gained; had the two crystals been their only source, with pure elements left over, the same cells would give 2.00 J/m², or less if those elements reacted in turn", "the calculated gap is 0.2 to 0.4 eV narrower than the measured one"]}, "run_times": ["structure search with the learned potential PET-MAD, 4 runs (149 to 251 atoms): 557 to 1,443 s each on 16 vCPUs (AMD EPYC, Intel Xeon).", "r²SCAN relaxation in our DFT code (149 atoms): 193 s on 16 vCPUs (AMD EPYC).", "r²SCAN single point in our DFT code (149 atoms): 1,672 s on 16 vCPUs (Intel Xeon).", "r²SCAN relaxation in our DFT code (251 atoms): 774 s on 60 vCPUs (AMD EPYC).", "r²SCAN single point in our DFT code (251 atoms): 290 s on 60 vCPUs (AMD EPYC)."]}